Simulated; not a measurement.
{"formula": "Mg3In2Al", "space_group": "Cmmm", "property": "electric field gradients and quadrupole couplings", "method": {"name": "r²SCAN", "program": "dft", "known_error": "In our tests on 74 crystals, 83 quadrupole couplings of various elements lay typically 10% from the measured ones, and within 25% four times in five, though small ones can be far off."}, "notes": ["The gradients are for atoms at rest. Vzz is the tensor's principal value of largest size. A coupling is the size of eQVzz/h, for the isotope's tabulated quadrupole moment Q (Stone, IAEA, INDC(NDS)-0833, 2021). A site's number counts its element's sites in the structure's order.", "Spin–orbit coupling is left out, which can move the gradients at and beside In. In our tests it moved some heavy elements' by next to nothing, and Bi's in Bi₂Se₃ by over half."], "caution": "Some of these results are doubtful; see the notes after them.", "values": {"sites": {"Mg1": {"Vzz_1e21_V_per_m2": 0.07, "asymmetry": 0.4, "isotope": "25Mg", "quadrupole_coupling_size_MHz": 0.326, "highest_NQR_line_MHz": 0.095}, "Mg2": {"Vzz_1e21_V_per_m2": 0.06, "asymmetry": 0.68, "isotope": "25Mg", "quadrupole_coupling_size_MHz": 0.305, "highest_NQR_line_MHz": 0.085}, "In": {"Vzz_1e21_V_per_m2": -3.81, "asymmetry": 0.26, "isotope": "115In", "quadrupole_coupling_size_MHz": 71.1, "highest_NQR_line_MHz": 11.8}, "Al": {"Vzz_1e21_V_per_m2": -0.67, "asymmetry": 0.21, "Vzz_axis": "along c", "isotope": "27Al", "quadrupole_coupling_size_MHz": 2.39, "highest_NQR_line_MHz": 0.711}}}, "structure": {"cell": {"a": 4.429, "b": 13.299, "c": 4.354}, "sites": [["Mg", "2a", 0, 0, 0], ["Mg", "4i", 0, 0.3365, 0], ["In", "4j", 0, 0.161, 0.5], ["Al", "2c", 0.5, 0, 0.5]], "relaxed_in": "r²SCAN", "starting_structure": "a calculated one from the Alexandria database"}, "ground_state": {"method": "r²SCAN", "program": "dft", "energy_above_hull_meV_per_atom": 36, "magnetic_order": "none"}, "notes_on_the_results": {"notes": ["At Al, a coarser mesh of k-points changes the gradient by 7%.", "By Löwdin's projections, Al's p orbital along the axis of Vzz holds 1.13 electrons, and the two across it 0.82 each on average. These counts move charge from anions to cations, so they compare only between sites with like neighbours, and to about 0.03 electron. In our tests such counts followed large changes of a gradient, but not always those of about 10%.", "At Mg1, Mg2 and In, a coarser mesh of k-points may change the gradient by up to a quarter, or by 0.04 × 10²¹ V/m² where it is small."]}, "run_times": {"this_property": ["r²SCAN single point with electric field gradients, 2 runs (6 atoms): 7 s (1,536 k-points) and 13 s (3,300 k-points) on 16 vCPUs (AMD EPYC).", "r²SCAN single point (6 atoms, 672 k-points): 16 s on 4 vCPUs (AMD EPYC).", "Together these used 6.4 vCPU-minutes."]}}